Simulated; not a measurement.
{"formula": "MgVRhIr", "space_group": "F-43m", "property": "orbital make-up of the electronic states", "method": {"name": "r²SCAN, with Löwdin's projections of the states", "program": "our DFT code", "known_error": "In our tests on 61 crystals, our DFT code and VASP agreed within 0.05 eV on a centre and 1 point on a share nine times in ten, but another choice of orbitals often changes a share by 10 to 60% of itself, and typically moves a centre by 0.1 eV, or by 0.3 for an early metal's d and 0.7 for a metal's p."}, "notes": ["Our DFT code projects the states on free atoms' orbitals, made orthogonal by Löwdin's method, and our own script averages over energy, so counts and shares are approximate.", "A shell's centre is the mean energy of the middle 80% of its filled states, over all its element's atoms, and its marks are the means around their 10% and 90% points. Its count includes its share of the bonds, so a formally empty shell has one too.", "Energies are from the Fermi level, and states are counted down to −12 eV, or −17 for V 3d. A shell may have gaps between its marks, so its centre is a mean and needn't be a level. Weight in a distant band can pull a mark far out, and the centre too.", "Densities of states are of both spins, and are converged to about 5%, except beside narrow peaks and in dips. Those at the Fermi level are averaged over about 0.1 eV, so beside a steep edge they take in its tail.", "The rest of the states lies in shells that aren't named, such as most elements' outer s, or in no orbital, as between the atoms. Most metals' empty p shells aren't projected on, so their neighbours' counts and shares take in part of that weight.", "These states are calculated without spin–orbit coupling, which would split Ir 5d.", "The remaining notes are on the crystal's structure and ground state.", "r²SCAN can give a metal moments that are too large, or that the real one lacks, and can choose the wrong order."], "structure": {"cell": {"a": 6.077}, "sites": [["Mg", "4a", 0, 0, 0], ["V", "4b", 0.5, 0.5, 0.5], ["Rh", "4c", 0.25, 0.25, 0.25], ["Ir", "4d", 0.75, 0.75, 0.75]], "relaxed_in": "r²SCAN", "starting_structure": "a calculated one from the Alexandria database"}, "values": {"filled_shells": {"V 3d": {"electrons_per_atom": 3.8, "centre_eV": -2.68, "lower_mark_eV": -5.0, "upper_mark_eV": -0.3}, "Rh 4d": {"electrons_per_atom": 8.5, "centre_eV": -3.27, "lower_mark_eV": -5.1, "upper_mark_eV": -1.6}, "Ir 5d": {"electrons_per_atom": 8.2, "centre_eV": -3.55, "lower_mark_eV": -5.1, "upper_mark_eV": -1.8}}, "states_at_the_fermi_level_per_eV_per_atom": 0.89, "mean_states_per_eV_per_atom_in_ranges_from_the_fermi_level": {"−1.5 to 0 eV": 0.46, "−0.3 to 0 eV": 0.68, "0 to 0.3 eV": 1.16, "0 to 1.5 eV": 1.16}, "shares_at_the_fermi_level_percent": {"V 3d": 58, "Rh 4d": 21, "Ir 5d": 14, "the rest": 7}, "states_at_the_fermi_level_per_eV_per_atom_of_its_element": {"V 3d": 2.09, "Rh 4d": 0.74, "Ir 5d": 0.5}}, "ground_state": {"method": "r²SCAN", "program": "our DFT code", "energy_above_hull_meV_per_atom": 78, "magnetic_order": "ferromagnetic"}, "notes_on_the_results": {"notes": ["Within 1.5 eV of the Fermi level the density of states, per eV and atom and averaged over about 0.1 eV, is highest (1.48) at +0.65 eV. Within 1.5 eV of the Fermi level it is lowest (0.18) at −0.60 eV."]}, "run_times": {"this_property": ["Our DFT code, r²SCAN single point with density of states (4 atoms, 10×10×10 k-mesh, 19×19×19 k-mesh for the density of states, spin-polarised): 86 s on 4 vCPUs (Intel Xeon)."]}}